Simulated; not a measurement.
{"formula": "Ca2GeSe3", "space_group": "Immm", "property": "electronic permittivity and Born charges", "method": {"name": "HSE06 perturbation theory, with the ions held, on the structure from r²SCAN+rVV10", "program": "dft", "known_error": "In our tests of HSE06 on 19 crystals without moments, the electronic permittivity was typically 2% from the measured one, and at worst 35% too low."}, "notes": ["The indices and the reflectance, at normal incidence, hold well below the gap and above the vibrations, and the polarisability is by Clausius and Mossotti's relation. A single permittivity is a mean over directions, and the single index and the reflectance follow from the mean electronic permittivity. The principal indices are listed lowest first, and the birefringence is their spread.", "Tensors have x along a and y in the plane of a and b, and a Born tensor is that of the atom at its site's listed position, with a row for each direction of the field. An element's sites are numbered in the structure's order.", "The remaining notes are on the crystal's structure and ground state.", "The gap in r²SCAN+rVV10 is typically 20 to 30% too narrow, by our tests."], "caution": "Some of these results are doubtful; see the notes after them.", "structure": {"cell": {"a": 4.121, "b": 5.812, "c": 12.395}, "sites": [["Ca", "4i", 0, 0, 0.3336], ["Ge", "2a", 0, 0, 0], ["Se", "2d", 0.5, 0, 0.5], ["Se", "4j", 0.5, 0, 0.1613]], "relaxed_in": "r²SCAN+rVV10", "starting_structure": "a calculated one from the Alexandria database"}, "values": {"electronic_permittivity": 8.71, "refractive_index": 2.95, "principal_refractive_indices": [2.661, 2.807, 3.342], "birefringence": 0.681, "reflectance_below_the_gap": 0.244, "electronic_polarisability_Å3_per_formula_unit": 25.5, "electronic_permittivity_tensor": [[7.88, 0, 0], [0, 11.2, 0], [0, 0, 7.08]], "born_charges_e": [{"site": "Ca", "mean": 2.27, "tensor": [[2.21, 0, 0], [0, 2.03, 0], [0, 0, 2.57]]}, {"site": "Ge", "mean": 4.69, "tensor": [[4.84, 0, 0], [0, 5.93, 0], [0, 0, 3.3]]}, {"site": "Se1", "mean": -3.46, "tensor": [[-2.17, 0, 0], [0, -5.96, 0], [0, 0, -2.24]]}, {"site": "Se2", "mean": -2.89, "tensor": [[-3.55, 0, 0], [0, -2.02, 0], [0, 0, -3.1]]}]}, "ground_state": {"method": "r²SCAN+rVV10", "program": "dft", "energy_above_hull_meV_per_atom": 68, "magnetic_order": "none"}, "notes_on_the_results": {"notes": ["The DFT code puts the error of ε∞ from its k-points at 0.14, or 1.6% of its mean, which is within the 5% that we allow.", "The structure's stability wasn't tested in HSE06. In r²SCAN+rVV10 a vibration at Γ is imaginary, at 122i cm⁻¹."]}, "run_times": {"this_property": ["HSE06 single point (6 atoms, 36 k-points): 11 s on 16 vCPUs (Intel Xeon).", "HSE06 DFPT permittivity and Born charges with their ground state (6 atoms, 36 k-points, 1,792-point k-mesh for the field's response in a reduced basis, 12-point k-mesh for the exact exchange in that response): 16 min on 32 vCPUs (Intel Xeon).", "Together these used 8.6 vCPU-hours."]}}